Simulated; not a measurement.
{"material": "amorphous SiO₂/largely crystalline HfO₂ with an oxide layer of 75% Yb and 25% Be", "family": "dipole layers between amorphous silica and largely crystalline hafnia", "design": {"dopant": "Be", "codopant": "Yb", "share": 75}, "added_cations_1e14_per_cm2": {"Be": 1.81, "Yb": 5.44}, "method": "Learned potentials made this structure. NEP89 quenched the two films, and PET-MAD relaxed them, and then, with every mass set to 25 u, melted the middle of the stack at 5000 K, held it at 3200 K for 4.5 ps, cooled it to 1400 K in 9 ps and then to 100 K, and relaxed it. r²SCAN in VASP at 420 eV (PAW, Γ point, dipole correction) then relaxed it for up to 12 steps, towards 0.12 eV/Å. Atoms tagged 0 stayed where the potentials put them, and those tagged 2 moved as one body. A threshold shift is the vacuum step of a blank, which is the same stack with a layer of HfO₂, less this stack's. The learned potential is poor for open 4f shells, so it melted Lu in place of Yb, and only the DFT relaxation tells the two apart. There Yb is trivalent, with its 4f electrons held in the core, so their levels are left out of the gap. Our DFT code has no PAW file of Eu, Gd or Yb with 4f in the core, so VASP calculated these cells. The undoped ones are our DFT code's.", "check_against_measurements": "This method missed its check: for six elements, differences between mean shifts were 0.32 V off, where 0.25 was allowed and predicting no change gives 0.44. That supports a large change's direction, and not its size. The other quantities are unchecked. No measured shift was compared for Be. No measured shift was compared for Yb.", "limits": "There is no silicon channel, gate metal or fixed charge, and the layer was put at the interface by hand. The potentials have no explicit long-range electrostatics. PET-MAD's energies favour large dipoles more than r²SCAN's do, so it probably exaggerates differences between layers. The slab's free faces can set its gap. The melt's height is fixed by an assumed volume for each oxide, which the added thickness mostly repeats.", "note": "This is one small glass. Its step scatters from glass to glass by 0.6 to 1.2 V, depending on the layer, so only the mean of many is a prediction. A state's shares are of its weight inside VASP's PAW spheres, and another division would give other shares.", "zero_of_the_shifts": "The blank only adds HfO₂ to HfO₂, which should shift nothing, yet its vacuum step lies 0.26 ± 0.05 V from that of the stack with no layer, for an unknown cause. So the zero of these shifts is unsure by about that much, and those from the blank were mostly more negative than the measured ones.", "threshold_shift_of_all_cells_V": {"mean": -0.31, "standard_error": 0.082, "cells": 125, "mean_from_the_stack_with_no_layer": -0.051}, "r2SCAN": {"vacuum_step_hafnia_less_silica_eV": -2.675, "slab_gap_eV": 3.326, "highest_filled_state_shares": {"Si": 0.0, "O": 0.91, "Hf": 0.0, "Yb": 0.09, "Be": 0.0}, "lowest_empty_state_shares": {"Si": 0.0, "O": 0.15, "Hf": 0.84, "Yb": 0.01, "Be": 0.0}, "threshold_shift_V": 0.896, "largest_force_left_eV_per_angstrom": 0.103, "dopants": {"Be": {"effective_coordination_number": 3.64, "oxygen_bond_angstrom": 1.622, "share_of_its_oxygens_on_Si": 0.33, "share_of_its_oxygens_on_Hf": 0.67}, "Yb": {"effective_coordination_number": 4.97, "oxygen_bond_angstrom": 2.176, "share_of_its_oxygens_on_Si": 0.41, "share_of_its_oxygens_on_Hf": 0.66}}, "Si_O_Si_bridges": 42, "oxygens_on_one_Si": 12, "O_O_bonds": 0}, "structure_from_the_learned_potentials": {"cell_angstrom": [10.5, 10.5, 29.0], "elements": "Si O O Si O O O O O O O O O O Si O O O O Si O Si O Si O O O Si O O Si O Si Si O O O O O Si O O Si Si Si Si Si O O O O O O Si Si O O O Si Si Si Si O O O O O O Si Si O O O O O Hf O O Hf Hf O O O Hf Hf O Hf O Hf O O Hf O O O O O O O O O O Hf Hf O Hf O Hf Hf Hf O O Hf O O O O O O O O Hf O O O O O O Hf O O Hf O Hf Hf O Hf O Hf Hf Hf O O O Yb O O Yb O O O Be O O Yb Yb Yb O O Yb Be O O", "tags": "0110000011001011011111110101001001100110111010111110011011000011000001101222211212122212221112222212212111211111211122111211212112221111222121221111111111111111111", "positions_angstrom": [[5.218, 5.362, 8.131], [1.258, 6.239, 12.086], [8.469, 3.719, 9.381], [4.324, 3.213, 6.242], [1.137, 1.319, 6.058], [6.629, 0.207, 6.26], [0.399, 10.289, 8.212], [4.559, 6.758, 7.572], [2.477, 2.78, 10.517], [3.256, 5.611, 13.823], [2.836, 3.386, 5.6], [2.194, 7.564, 6.788], [0.732, 8.121, 10.163], [7.838, 1.337, 8.378], [1.237, 2.788, 9.491], [9.561, 6.111, 10.356], [4.456, 1.588, 6.371], [9.246, 9.725, 9.896], [1.211, 6.858, 14.705], [9.544, 0.626, 10.709], [5.41, 5.405, 9.719], [4.245, 9.956, 9.571], [3.068, 0.334, 10.261], [4.623, 4.652, 13.658], [0.028, 6.51, 5.639], [9.821, 0.063, 12.218], [10.154, 7.907, 7.793], [0.142, 7.018, 11.211], [5.563, 3.87, 5.366], [4.366, 4.037, 7.664], [1.711, 0.529, 14.006], [4.326, 9.26, 6.419], [7.028, 4.199, 6.068], [9.59, 4.853, 9.267], [8.791, 9.251, 14.354], [3.38, 8.829, 8.784], [7.637, 2.713, 6.276], [4.124, 8.41, 12.921], [4.768, 4.424, 12.047], [1.472, 2.885, 6.336], [0.858, 1.268, 15.204], [6.163, 10.108, 13.04], [5.503, 8.858, 12.2], [0.607, 7.782, 6.47], [1.607, 5.66, 13.618], [0.201, 0.11, 6.591], [9.91, 9.271, 13.176], [7.281, 4.752, 11.614], [1.843, 1.251, 12.576], [8.213, 1.515, 10.866], [4.562, 3.275, 14.467], [1.792, 2.91, 7.928], [9.182, 0.542, 6.279], [5.914, 4.363, 10.89], [7.6, 2.378, 9.642], [9.522, 5.233, 7.689], [6.134, 2.923, 10.073], [0.204, 1.596, 10.041], [10.381, 8.952, 9.025], [7.81, 1.194, 6.776], [5.103, 0.162, 6.812], [3.623, 8.076, 7.358], [0.502, 4.206, 9.67], [5.225, 9.359, 10.674], [5.194, 0.178, 8.42], [0.514, 9.245, 5.755], [6.644, 5.122, 7.363], [0.252, 3.848, 5.863], [9.777, 5.136, 6.102], [2.998, 1.512, 11.391], [9.745, 7.823, 12.378], [8.309, 4.967, 5.38], [8.345, 3.765, 14.956], [5.43, 8.47, 21.809], [5.431, 5.751, 21.625], [1.933, 7.006, 23.207], [1.932, 5.752, 21.625], [6.174, 10.214, 17.416], [8.857, 5.386, 19.366], [5.428, 1.75, 23.198], [8.259, 8.07, 17.012], [3.678, 0.457, 23.563], [4.431, 1.745, 19.324], [7.179, 9.588, 22.095], [0.18, 4.343, 22.113], [1.927, 3.225, 21.816], [7.451, 1.337, 16.831], [7.176, 2.898, 23.632], [8.926, 1.75, 23.201], [8.929, 3.229, 21.82], [7.255, 1.73, 19.083], [5.706, 3.209, 18.963], [9.381, 1.864, 16.705], [7.179, 8.152, 23.629], [1.923, 0.502, 21.612], [8.934, 5.756, 21.631], [8.926, 0.503, 21.612], [1.932, 8.472, 21.809], [10.099, 6.884, 18.767], [0.177, 2.897, 23.634], [5.428, 0.499, 21.611], [5.987, 6.238, 17.417], [3.679, 4.34, 22.105], [2.368, 1.339, 19.506], [0.763, 4.875, 16.973], [5.607, 6.387, 19.439], [3.681, 8.154, 23.628], [1.599, 4.978, 18.75], [7.199, 4.914, 15.95], [9.047, 0.882, 19.639], [7.472, 9.707, 20.008], [4.449, 4.731, 19.422], [5.43, 7.004, 23.208], [2.362, 3.205, 18.858], [2.446, 6.808, 18.643], [8.936, 10.346, 17.885], [7.176, 0.456, 23.568], [3.683, 5.709, 23.58], [4.955, 8.197, 18.865], [0.319, 1.488, 18.962], [6.579, 8.526, 15.08], [3.68, 9.589, 22.091], [7.067, 4.44, 19.942], [0.054, 4.435, 19.957], [7.18, 5.709, 23.585], [3.837, 8.402, 16.475], [8.93, 8.475, 21.817], [10.272, 9.616, 19.957], [8.844, 8.478, 18.934], [5.43, 3.224, 21.814], [0.188, 5.71, 23.588], [1.926, 1.75, 23.2], [6.593, 7.696, 12.143], [0.355, 0.374, 17.082], [5.856, 8.262, 16.866], [8.467, 6.521, 15.06], [0.181, 9.59, 22.093], [0.175, 0.456, 23.568], [8.932, 7.007, 23.213], [2.742, 8.664, 18.174], [7.179, 4.343, 22.11], [3.373, 9.846, 19.884], [3.677, 2.898, 23.629], [0.184, 8.153, 23.627], [10.333, 3.412, 15.5], [0.838, 8.83, 17.044], [0.952, 9.514, 13.818], [10.262, 6.791, 16.475], [5.955, 5.469, 14.283], [0.832, 4.313, 13.917], [3.16, 0.081, 14.572], [8.083, 8.068, 15.362], [6.354, 3.153, 17.056], [8.59, 5.02, 17.456], [5.5, 10.372, 19.418], [2.891, 8.32, 14.495], [7.643, 6.235, 12.948], [4.398, 1.624, 12.09], [7.542, 7.013, 19.612], [4.967, 1.262, 13.995], [7.085, 9.882, 14.278], [6.908, 0.798, 15.058], [2.273, 0.32, 17.79]]}, "structure_after_r2SCAN": {"cell_angstrom": [10.5, 10.5, 29.0], "elements": "Si O O Si O O O O O O O O O O Si O O O O Si O Si O Si O O O Si O O Si O Si Si O O O O O Si O O Si Si Si Si Si O O O O O O Si Si O O O Si Si Si Si O O O O O O Si Si O O O O O Hf O O Hf Hf O O O Hf Hf O Hf O Hf O O Hf O O O O O O O O O O Hf Hf O Hf O Hf Hf Hf O O Hf O O O O O O O O Hf O O O O O O Hf O O Hf O Hf Hf O Hf O Hf Hf Hf O O O Yb O O Yb O O O Be O O Yb Yb Yb O O Yb Be O O", "tags": "0110000011001011011111110101001001100110111010111110011011000011000001101222211212122212221112222212212111211111211122111211212112221111222121221111111111111111111", "positions_angstrom": [[5.218, 5.362, 8.131], [1.458, 6.224, 11.963], [8.541, 3.69, 9.378], [4.324, 3.213, 6.242], [1.137, 1.319, 6.058], [6.629, 0.207, 6.26], [0.399, 10.289, 8.212], [4.559, 6.758, 7.572], [2.581, 2.807, 10.444], [3.434, 5.598, 13.786], [2.836, 3.386, 5.6], [2.194, 7.564, 6.788], [0.819, 8.113, 10.086], [7.838, 1.337, 8.378], [1.288, 2.81, 9.485], [9.623, 6.093, 10.402], [4.456, 1.588, 6.371], [9.283, 9.722, 9.935], [1.381, 6.856, 14.537], [9.607, 0.652, 10.702], [5.43, 5.417, 9.71], [4.284, 9.928, 9.55], [3.138, 0.301, 10.286], [4.804, 4.647, 13.585], [0.028, 6.51, 5.639], [9.956, 0.098, 12.199], [10.154, 7.907, 7.793], [0.302, 6.999, 11.14], [5.563, 3.87, 5.366], [4.366, 4.037, 7.664], [1.935, 0.515, 13.873], [4.326, 9.26, 6.419], [7.028, 4.199, 6.068], [9.635, 4.843, 9.259], [9.056, 9.233, 14.302], [3.38, 8.829, 8.784], [7.637, 2.713, 6.276], [4.375, 8.272, 12.792], [4.821, 4.401, 11.984], [1.472, 2.885, 6.336], [1.076, 1.235, 15.072], [6.334, 10.072, 12.87], [5.713, 8.791, 12.046], [0.607, 7.782, 6.47], [1.799, 5.639, 13.491], [0.201, 0.11, 6.591], [10.126, 9.273, 13.092], [7.335, 4.684, 11.53], [1.996, 1.329, 12.506], [8.266, 1.525, 10.867], [4.792, 3.27, 14.414], [1.792, 2.91, 7.928], [9.182, 0.542, 6.279], [5.951, 4.338, 10.823], [7.641, 2.371, 9.63], [9.522, 5.233, 7.689], [6.162, 2.918, 9.992], [0.262, 1.62, 10.04], [10.381, 8.952, 9.025], [7.81, 1.194, 6.776], [5.103, 0.162, 6.812], [3.623, 8.076, 7.358], [0.562, 4.236, 9.673], [5.333, 9.297, 10.561], [5.194, 0.178, 8.42], [0.514, 9.245, 5.755], [6.644, 5.122, 7.363], [0.252, 3.848, 5.863], [9.777, 5.136, 6.102], [3.133, 1.558, 11.311], [9.955, 7.826, 12.316], [8.309, 4.967, 5.38], [8.552, 3.677, 14.743], [5.703, 8.426, 21.483], [5.704, 5.707, 21.298], [2.206, 6.962, 22.88], [2.205, 5.708, 21.298], [6.405, 10.184, 17.117], [9.119, 5.341, 19.061], [5.701, 1.706, 22.872], [8.421, 7.996, 16.808], [3.951, 0.413, 23.236], [4.664, 1.694, 19.025], [7.452, 9.544, 21.769], [0.453, 4.299, 21.786], [2.2, 3.181, 21.49], [7.681, 1.312, 16.587], [7.45, 2.854, 23.306], [9.2, 1.706, 22.874], [9.203, 3.185, 21.493], [7.457, 1.666, 18.835], [5.937, 3.156, 18.708], [9.604, 1.841, 16.585], [7.452, 8.108, 23.302], [2.196, 0.458, 21.285], [9.207, 5.712, 21.304], [9.2, 0.459, 21.285], [2.205, 8.428, 21.482], [10.334, 6.846, 18.497], [0.451, 2.853, 23.308], [5.701, 0.455, 21.284], [6.221, 6.155, 17.16], [3.953, 4.296, 21.779], [2.627, 1.298, 19.206], [1.01, 4.866, 16.737], [5.87, 6.328, 19.149], [3.954, 8.11, 23.301], [1.888, 4.94, 18.476], [7.413, 4.854, 15.699], [9.272, 0.838, 19.327], [7.727, 9.665, 19.716], [4.671, 4.662, 19.203], [5.704, 6.96, 22.881], [2.579, 3.145, 18.553], [2.74, 6.772, 18.404], [9.174, 10.268, 17.62], [7.45, 0.412, 23.241], [3.956, 5.665, 23.253], [5.291, 8.156, 18.61], [0.572, 1.41, 18.738], [6.803, 8.492, 14.846], [3.954, 9.545, 21.765], [7.329, 4.389, 19.636], [0.32, 4.406, 19.655], [7.454, 5.665, 23.259], [4.082, 8.346, 16.253], [9.204, 8.431, 21.491], [10.528, 9.562, 19.664], [9.079, 8.422, 18.685], [5.703, 3.18, 21.487], [0.461, 5.666, 23.262], [2.2, 1.706, 22.873], [6.867, 7.691, 11.944], [0.587, 0.306, 16.877], [6.108, 8.21, 16.626], [8.677, 6.478, 14.83], [0.455, 9.546, 21.767], [0.448, 0.412, 23.242], [9.206, 6.963, 22.887], [2.958, 8.618, 17.9], [7.453, 4.299, 21.784], [3.638, 9.778, 19.59], [3.951, 2.854, 23.302], [0.458, 8.109, 23.3], [10.524, 3.362, 15.342], [1.081, 8.773, 16.825], [1.193, 9.504, 13.653], [10.447, 6.728, 16.232], [6.166, 5.467, 14.115], [1.006, 4.3, 13.776], [3.396, 0.048, 14.39], [8.296, 8.023, 15.154], [6.605, 3.118, 16.823], [8.864, 5.002, 17.152], [5.752, 10.328, 19.114], [3.1, 8.275, 14.313], [7.922, 6.215, 12.703], [4.551, 1.68, 11.978], [7.796, 6.944, 19.354], [5.195, 1.255, 13.828], [7.273, 9.865, 14.087], [7.179, 0.798, 14.815], [2.51, 0.262, 17.526]]}, "run_times": ["melt and quench of 2 cells with the learned potential PET-MAD, 64 runs (163 atoms): 3,358 to 9,322 s each on 4 vCPUs (AMD EPYC).", "r²SCAN relaxation in VASP, 128 runs (163 atoms): 1,114 to 22,033 s each on 16 vCPUs (AMD EPYC, Intel Xeon).", "HSE06 single point in VASP, 4 runs (163 atoms): 1,211 to 2,397 s each on 16 vCPUs (AMD EPYC, Intel Xeon)."]}